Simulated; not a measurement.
{"formula": "Li6O(PO4)Br", "space_group": "F-43m", "property": "Seebeck coefficient against doping and temperature", "of": {"carriers": "electrons"}, "method": {"name": "Boltzmann equation at a constant relaxation time, on r²SCAN's bands with spin–orbit coupling", "program": "The DFT code and BoltzTraP2 26.3.1", "known_error": "In our only tests with gaps over 1 eV in r²SCAN, on three oxides and TiCoSb, whose gaps reach 2.2 eV, it fell short of all 14 measured coefficients, typically by a third."}, "notes": ["BoltzTraP2 interpolated the bands from 37 k-points that symmetry leaves distinct, and misses further points near the edges by about 1 meV.", "Each mass is that of one parabolic band with as many electrons and the same conductivity or Seebeck coefficient.", "While one sign of carrier conducts, the coefficient depends on how the relaxation time changes with energy, and not on its length. The second set of values has scattering in proportion to the density of states, which in doped crystals missed measurements by more, nearly always falling short, and sometimes had the wrong sign.", "The highest power factor is sought among the dopings of 10¹⁷ to 10²¹ per cm³ that give the coefficient the carriers' own sign, and leave the Fermi level within 0.5 eV of the gap.", "Doping only moves the Fermi level in the static crystal's bands, which is crude at 10²¹ per cm³. Phonon drag and polarons are left out, and whether the crystal can be so doped or so heated isn't calculated.", "The remaining notes are on the crystal's structure and ground state.", "The gap in r²SCAN is typically 20 to 30% too narrow, by our tests."], "caution": "Some of these results are doubtful; see the notes after them.", "values": {"net_doping_per_cm3": [1e+18, 1e+19, 1e+20, 1e+21], "seebeck_coefficient_microvolt_per_K": {"300 K": [-416, -224, -75, null], "600 K": [-506, -310, -134, null], "900 K": [-560, -363, -177, null]}, "seebeck_coefficient_with_scattering_by_density_of_states_microvolt_per_K": {"300 K": [-366, -180, -49, null], "600 K": [-457, -263, -95, null], "900 K": [-509, -313, -132, null]}, "conductivity_over_relaxation_time_1e18_per_ohm_m_s": {"300 K": [0.05, 0.5, 4.8, null], "600 K": [0.049, 0.49, 4.7, null], "900 K": [0.048, 0.47, 4.6, null]}, "fermi_level_above_the_conduction_band_bottom_eV": {"300 K": [-0.06, 0.01, 0.14, null], "600 K": [-0.17, -0.05, 0.12, null], "900 K": [-0.31, -0.13, 0.09, null]}, "conductivity_mass_in_electron_masses": {"300 K": [0.56, 0.56, 0.58, null], "600 K": [0.57, 0.58, 0.59, null], "900 K": [0.59, 0.59, 0.61, null]}, "seebeck_mass_in_electron_masses": {"300 K": [0.55, 0.55, 0.56, null], "600 K": [0.55, 0.55, 0.56, null], "900 K": [0.56, 0.56, 0.56, null]}, "highest_power_factor_over_relaxation_time_1e10_W_per_m_K2_s": {"300 K": 3.1, "600 K": 8.5, "900 K": 15}, "doping_at_that_power_factor_per_cm3": {"300 K": 4e+19, "600 K": 1e+20, "900 K": 2e+20}, "seebeck_coefficient_at_that_power_factor_microvolt_per_K": {"300 K": -129, "600 K": -136, "900 K": -137}, "gap_of_these_bands_eV": 6.11}, "structure": {"cell": {"a": 8.271}, "sites": [["Li", "24f", 0.2329, 0, 0], ["P", "4c", 0.25, 0.25, 0.25], ["O", "4a", 0, 0, 0], ["O", "16e", 0.3579, 0.3579, 0.3579], ["Br", "4d", 0.75, 0.75, 0.75]], "relaxed_in": "r²SCAN", "starting_structure": "a calculated one from the Materials Project"}, "ground_state": {"method": "r²SCAN", "program": "dft", "energy_above_hull_meV_per_atom": 0, "magnetic_order": "none"}, "notes_on_the_results": {"notes": ["The bands have a gap of 6.11 eV, against a gap of 6.16 eV without spin–orbit coupling.", "Within 0.3 eV of their bottom, the conduction bands have minima at Γ (one valley).", "A null Seebeck coefficient at one doping is where the Fermi level would lie over 0.5 eV beyond the gap, which wasn't calculated."]}, "run_times": {"this_property": ["r²SCAN+SOC single point with band energies, 2 runs (13 atoms, 4×4×4 k-mesh): 6 s (bands at 20 k-points) and 8 s (bands at 34 k-points) on 16 vCPUs (AMD EPYC).", "r²SCAN+SOC single point with band energies (13 atoms, 4×4×4 k-mesh, bands at 7 k-points): 11 s on 4 vCPUs (AMD EPYC).", "BoltzTraP2, band interpolation and Boltzmann transport (13 atoms, 14 bands, 37 irreducible k-points): 8 s on 4 vCPUs (Intel Xeon).", "BoltzTraP2, band interpolation and search for valleys (13 atoms, 14 bands, 37 irreducible k-points): 4 s on 4 vCPUs (Intel Xeon).", "Together these used 5.3 vCPU-minutes."]}}